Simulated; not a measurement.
{"material": "Er on AlGaSb₂(110)", "family": "semiconductors under one contact", "design": {"semiconductor": "AlGaSb2", "face": "(110)", "contact": "Er"}, "name": "Er on AlGaSb₂(110)", "semiconductor": "AlGaSb2", "semiconductor_face": "(110)", "contact": "Er", "contact_structure": "hcp", "contact_space_group": "P6_3/mmc", "spin": "none, so any magnetic order is left out", "terminating_element": null, "segregated_element": null, "method": "Periodic cells of alternating semiconductor and contact, each with two interfaces and its own orientation of the contact, which takes the strain. The learned potential PET-MAD chose each cell's endings and arrangement. Our DFT code then relaxed all but the semiconductor's middle in r²SCAN (PAW, 480 eV). A barrier joins r²SCAN's Fermi level to the bulk's HSE06 band edges through the electrostatic potential in that middle, with spin–orbit coupling in the valence edge. It and the interface energy are means of the cell's two interfaces. The interface energy is against the bulk semiconductor and the strained contact, whose strain energy is the learned potential's, at the chemical potentials given, which are in the middle of any range that is left free, and against the pure element for any added atoms. That with no reservoir has each cell at the potentials that favour it least, of those that the two crystals allow with the difference between the two mixed elements held as given. A relaxation has settled once its forces are under 0.12 eV/Å and the next step promises under 0.03 eV, or once they are under 0.35 eV/Å and two steps have gained under 0.03 eV.", "check_against_measurements": {"summary": "The calculated electron barriers were compared with 84 published values, for cleanly laid metals and a few silicides on 16 semiconductors, and their difference between two semiconductors under one contact was 0.42 eV off (root mean square), or 0.38 eV without two partly finished cases. Diamond, SiC, GaN and ZnO were then set aside, as their barriers had been 0.6 to 1.2 eV off in separate checks of changing the contact, and on the other eleven it was 0.30 eV off, against 0.58 eV for predicting none, with barriers that were 0.16 eV too low on average, and nearly 0.4 eV on ZnS, ZnTe and CdTe. The difference between two contacts on one III–V crystal was worse than predicting none, and so was that between two nitrides or other such compounds on Si or Ge. On Ge, counting a later comparison, six of the seven contacts that were calculated under 0.35 eV measure 0.49 to 0.60. The ordered alloys, InAs, GaSb, AlSb, AlP, BP, BAs, BeTe, CdSe, the polar faces of CdS, compound contacts on any of these but Si and Ge, hole barriers, interface energies and the effect of changing the face are unchecked.", "properties": {"electron barrier": {"bar": "missed, with an error in a change of 0.42 eV, against a bar of 0.40 and 1.50 for predicting no change, once two partly finished cases are counted", "least_change_taken_as_resolved": "0.45 eV"}}, "failed": {"a barrier's change between two contacts on one III–V crystal": "an error in a change of 0.22 eV, against a bar of 0.40 and 0.17 for predicting no change", "a barrier's change between two nitrides or other such compounds on Si or Ge": "an error in a change of 0.36 eV, against a bar of 0.40 and 0.26 for predicting no change"}}, "known_limit": "Where our DFT code holds a lanthanide's 4f shell in the core, it uses pslibrary's PAW files with an added f projector. That projector was set by agreement with VASP, so a repeat in VASP isn't wholly independent.", "notes": ["the 4f electrons of Er are held in the core, as for a trivalent atom", "every interface is clean and at 0 K; the search lets the outer 3 to 4 Å of each crystal mix, which for a reactive metal can take up most or all of the contact, as that may be only 11 Å thick", "the search is short and can miss the lowest arrangement, and the barriers have no image lowering or band bending", "the k-mesh is shifted to leave out the zone's centre, so states at a band's very edge aren't sampled; a negative barrier means that the Fermi level lies in the band, and its size is rough", "VASP supplied the band edges' small steps from the k-mesh to the true extrema, and the spin–orbit shift", "the learned potential was given Y in place of Er", "the two mixed elements' chemical potentials differ as the energies of formation of AlSb and GaSb do, or as nearly as the contact allows", "AlGaSb₂ is an ordered crystal, which stands for the alloy with equal parts", "a parent compound's calculated gap is 0.2 to 0.4 eV too narrow, so this crystal's is probably narrower than the real alloy's"], "caution": "Some of these results are doubtful; see the notes after them.", "electron_barrier_eV": 0.24, "hole_barrier_eV": 0.6, "hse06_band_gap_eV": 0.85, "interface_energy_J_per_m2": -1.83, "interface_energy_with_no_reservoir_J_per_m2": -1.82, "values_are": "means over the cells", "cells_without_a_result": 0, "barrier_standard_error_eV": 0.08, "barrier_standard_error_is": "from the 0.14 eV by which such a contact's cells usually scatter", "chemical_potentials_against_the_elements_eV": {"Al": -0.3, "Ga": -0.23, "Sb": -0.23, "Er": 0.0}, "cells": [{"contact_face": "(0001)", "contact_strains_percent": [-0.9, -2.7], "area_angstrom2": 107.2, "formula": "Al22Er51Ga26Sb49", "electron_barrier_eV": 0.2, "hole_barrier_eV": 0.64, "interface_energy_J_per_m2": -1.87, "depth_of_the_deepest_atom_whose_bonding_differs_from_the_bulks_angstrom": 4.3, "k_mesh": [4, 2, 1], "largest_force_eV_per_angstrom": 0.094, "relaxation_settled": true, "thickest_mixed_layer_angstrom": 5.2, "contact_atoms": 51, "contact_atoms_over_3.6_angstrom_from_the_semiconductors": 10, "structure_from_the_learned_potential": {"lattice_angstrom": [[0.0, 6.152, 0.0], [-17.433, 0.0, 0.0], [-3.385, -0.279, 39.987]], "species": ["Er", "Er", "Er", "Er", "Er", "Er", "Er", "Er", "Er", "Er", "Ga", "Ga", "Sb", "Ga", "Sb", "Er", "Er", "Er", "Er", "Er", "Ga", "Er", "Er", "Er", "Er", "Ga", "Sb", "Sb", "Sb", "Er", "Sb", "Sb", "Sb", "Sb", "Al", "Al", "Al", "Al", "Ga", "Ga", "Ga", "Ga", "Sb", "Sb", "Sb", "Sb", "Sb", "Al", "Sb", "Al", "Sb", "Al", "Sb", "Al", "Ga", "Sb", "Ga", "Sb", "Ga", "Sb", "Ga", "Sb", "Sb", "Al", "Sb", "Al", "Sb", "Al", "Sb", "Al", "Ga", "Sb", "Ga", "Sb", "Ga", "Sb", "Ga", "Sb", "Sb", "Al", "Sb", "Al", "Sb", "Al", "Sb", "Al", "Ga", "Sb", "Ga", "Sb", "Ga", "Sb", "Ga", "Sb", "Sb", "Al", "Sb", "Al", "Al", "Al", "Sb", "Sb", "Er", "Sb", "Ga", "Er", "Sb", "Ga", "Er", "Ga", "Er", "Er", "Sb", "Sb", "Ga", "Ga", "Er", "Sb", "Er", "Er", "Er", "Er", "Er", "Sb", "Al", "Sb", "Al", "Sb", "Er", "Er", "Er", "Er", "Er", "Er", "Er", "Er", "Er", "Er", "Er", "Er", "Er", "Er", "Er", "Er", "Er", "Er", "Er", "Er"], "cartesian_positions_angstrom": [[-8.215, 3.369, -17.891], [-16.657, 0.475, -17.407], [-5.86, 0.643, -17.733], [-1.347, 3.298, -17.25], [-13.195, 0.524, -17.222], [-9.22, 0.201, -17.304], [-4.852, 3.69, -17.339], [-11.635, 3.528, -17.038], [-15.178, 3.594, -16.866], [-2.548, 0.214, -16.847], [-6.951, 5.074, -15.509], [-9.573, 4.089, -15.148], [-0.121, 4.965, -14.887], [-4.262, 5.172, -14.767], [-13.254, 4.999, -14.581], [-10.75, 1.154, -14.631], [-7.317, 2.097, -14.755], [-17.429, 1.892, -14.411], [-3.79, 2.12, -14.232], [-13.909, 1.953, -13.921], [-8.557, 5.821, -13.702], [-2.158, 5.036, -12.504], [-15.518, 4.937, -12.386], [-11.012, 4.433, -12.441], [-6.098, 4.91, -12.405], [-16.032, 1.83, -11.971], [-1.676, 1.893, -11.942], [-5.887, 1.812, -12.0], [-11.754, 1.406, -11.77], [-8.774, 1.316, -11.237], [-8.682, 4.564, -10.04], [-13.261, 4.651, -9.98], [-17.421, 4.81, -9.884], [-4.176, 4.802, -9.897], [-15.406, 2.946, -9.822], [-11.185, 3.018, -9.677], [-2.056, 3.152, -9.636], [-6.266, 3.147, -9.694], [-13.139, 6.079, -7.704], [-8.714, 6.04, -7.691], [-17.406, 6.173, -7.617], [-4.309, 6.17, -7.624], [-6.537, 1.488, -7.639], [-15.249, 1.542, -7.598], [-10.908, 1.435, -7.6], [-2.147, 1.534, -7.57], [-13.075, 4.62, -5.448], [-15.254, 3.076, -5.448], [-8.716, 4.62, -5.448], [-10.896, 3.076, -5.448], [-4.358, 4.62, -5.448], [-6.537, 3.076, -5.448], [0.0, 4.62, -5.448], [-2.179, 3.076, -5.448], [-13.075, 0.0, -3.269], [-15.254, 1.532, -3.269], [-8.716, 0.0, -3.269], [-10.896, 1.532, -3.269], [-4.358, 0.0, -3.269], [-6.537, 1.532, -3.269], [0.0, 0.0, -3.269], [-2.179, 1.532, -3.269], [-13.075, 4.62, -1.09], [-15.254, 3.076, -1.09], [-8.716, 4.62, -1.09], [-10.896, 3.076, -1.09], [-4.358, 4.62, -1.09], [-6.537, 3.076, -1.09], [0.0, 4.62, -1.09], [-2.179, 3.076, -1.09], [-13.075, 0.0, 1.09], [-15.254, 1.532, 1.09], [-8.716, 0.0, 1.09], [-10.896, 1.532, 1.09], [-4.358, 0.0, 1.09], [-6.537, 1.532, 1.09], [0.0, 0.0, 1.09], [-2.179, 1.532, 1.09], [-13.075, 4.62, 3.269], [-15.254, 3.076, 3.269], [-8.716, 4.62, 3.269], [-10.896, 3.076, 3.269], [-4.358, 4.62, 3.269], [-6.537, 3.076, 3.269], [0.0, 4.62, 3.269], [-2.179, 3.076, 3.269], [-13.075, 0.0, 5.448], [-15.254, 1.532, 5.448], [-8.716, 0.0, 5.448], [-10.896, 1.532, 5.448], [-4.358, 0.0, 5.448], [-6.537, 1.532, 5.448], [0.0, 0.0, 5.448], [-2.179, 1.532, 5.448], [-4.462, 4.651, 7.553], [-15.137, 3.128, 7.604], [-8.739, 4.66, 7.625], [-10.881, 3.052, 7.598], [-2.236, 3.002, 7.699], [-6.65, 2.98, 7.759], [-0.038, 4.691, 7.73], [-12.954, 4.734, 7.763], [-6.714, 0.088, 9.395], [-14.902, 1.044, 9.397], [-2.002, 1.465, 9.786], [-4.488, 3.144, 10.062], [-10.345, 1.748, 9.958], [-17.428, 0.051, 10.297], [-16.948, 3.244, 10.316], [-7.367, 3.35, 10.442], [-13.103, 3.294, 10.462], [-9.917, 4.862, 10.637], [-4.133, 0.115, 11.118], [-2.102, 3.498, 11.704], [-12.407, 0.377, 11.311], [-6.286, 1.665, 12.028], [-15.266, 0.687, 12.53], [-15.122, 3.791, 12.766], [-6.277, 4.719, 13.067], [-9.289, 1.704, 12.882], [-3.486, 1.612, 13.779], [-12.241, 4.84, 13.595], [-0.483, 4.532, 13.939], [-9.243, 4.662, 13.73], [-12.53, 1.696, 13.819], [-0.247, 1.386, 14.679], [-6.531, 1.614, 14.487], [-3.557, 4.708, 14.794], [-14.932, 2.994, 15.86], [-9.477, 0.156, 16.324], [-11.383, 3.062, 16.328], [-7.97, 3.237, 16.428], [-5.835, 6.106, 16.776], [-2.373, 0.114, 17.112], [-4.616, 2.99, 17.045], [-16.443, 6.037, 17.169], [-13.138, 0.008, 16.612], [-1.028, 3.164, 17.096], [-16.668, 2.18, 19.887], [-14.666, 5.189, 19.979], [-2.746, 2.188, 19.921], [-0.829, 5.204, 20.015], [-6.379, 1.924, 19.879], [-4.45, 5.186, 19.923], [-9.739, 2.141, 19.27], [-7.844, 5.05, 19.404], [-13.321, 2.157, 19.162], [-11.267, 5.293, 19.38]]}, "structure_relaxed_in_r2scan": {"lattice_angstrom": [[0.0, 6.152, 0.0], [-17.433, 0.0, 0.0], [-3.448, -0.246, 39.484]], "species": ["Er", "Er", "Er", "Er", "Er", "Er", "Er", "Er", "Er", "Er", "Ga", "Ga", "Sb", "Ga", "Sb", "Er", "Er", "Er", "Er", "Er", "Ga", "Er", "Er", "Er", "Er", "Ga", "Sb", "Sb", "Sb", "Er", "Sb", "Sb", "Sb", "Sb", "Al", "Al", "Al", "Al", "Ga", "Ga", "Ga", "Ga", "Sb", "Sb", "Sb", "Sb", "Sb", "Al", "Sb", "Al", "Sb", "Al", "Sb", "Al", "Ga", "Sb", "Ga", "Sb", "Ga", "Sb", "Ga", "Sb", "Sb", "Al", "Sb", "Al", "Sb", "Al", "Sb", "Al", "Ga", "Sb", "Ga", "Sb", "Ga", "Sb", "Ga", "Sb", "Sb", "Al", "Sb", "Al", "Sb", "Al", "Sb", "Al", "Ga", "Sb", "Ga", "Sb", "Ga", "Sb", "Ga", "Sb", "Sb", "Al", "Sb", "Al", "Al", "Al", "Sb", "Sb", "Er", "Sb", "Ga", "Er", "Sb", "Ga", "Er", "Ga", "Er", "Er", "Sb", "Sb", "Ga", "Ga", "Er", "Sb", "Er", "Er", "Er", "Er", "Er", "Sb", "Al", "Sb", "Al", "Sb", "Er", "Er", "Er", "Er", "Er", "Er", "Er", "Er", "Er", "Er", "Er", "Er", "Er", "Er", "Er", "Er", "Er", "Er", "Er", "Er"], "cartesian_positions_angstrom": [[-8.121, 3.092, -17.691], [-16.655, 0.576, -17.278], [-5.832, 0.42, -17.685], [-1.279, 3.381, -17.245], [-13.165, 0.628, -17.154], [-9.126, -0.069, -17.038], [-4.779, 3.497, -17.204], [-11.582, 3.591, -16.756], [-15.138, 3.659, -16.776], [-2.519, 0.33, -16.681], [-6.846, 4.701, -15.418], [-9.313, 3.459, -14.855], [-0.138, 5.048, -14.805], [-4.388, 5.385, -14.729], [-13.321, 5.07, -14.511], [-10.846, 1.093, -14.562], [-6.961, 1.604, -14.77], [-17.446, 1.982, -14.432], [-3.685, 2.31, -14.18], [-13.981, 1.997, -13.909], [-8.655, 5.662, -13.869], [-2.208, 5.108, -12.504], [-15.585, 4.991, -12.383], [-11.024, 4.423, -12.531], [-6.182, 4.822, -12.409], [-16.063, 1.846, -11.969], [-1.608, 1.923, -11.907], [-5.794, 1.736, -11.956], [-11.823, 1.409, -11.726], [-8.781, 1.305, -11.636], [-8.724, 4.628, -10.063], [-13.253, 4.671, -9.995], [-17.466, 4.852, -9.883], [-4.24, 4.747, -9.9], [-15.409, 2.979, -9.827], [-11.175, 3.022, -9.706], [-2.072, 3.159, -9.626], [-6.377, 3.109, -9.721], [-13.139, 6.093, -7.713], [-8.733, 6.053, -7.704], [-17.42, 6.182, -7.61], [-4.34, 6.156, -7.648], [-6.562, 1.497, -7.628], [-15.263, 1.544, -7.603], [-10.915, 1.465, -7.6], [-2.174, 1.527, -7.565], [-13.075, 4.62, -5.448], [-15.254, 3.076, -5.448], [-8.716, 4.62, -5.448], [-10.896, 3.076, -5.448], [-4.358, 4.62, -5.448], [-6.537, 3.076, -5.448], [0.0, 4.62, -5.448], [-2.179, 3.076, -5.448], [-13.075, 0.0, -3.269], [-15.254, 1.532, -3.269], [-8.716, 0.0, -3.269], [-10.896, 1.532, -3.269], [-4.358, 0.0, -3.269], [-6.537, 1.532, -3.269], [0.0, 0.0, -3.269], [-2.179, 1.532, -3.269], [-13.075, 4.62, -1.09], [-15.254, 3.076, -1.09], [-8.716, 4.62, -1.09], [-10.896, 3.076, -1.09], [-4.358, 4.62, -1.09], [-6.537, 3.076, -1.09], [0.0, 4.62, -1.09], [-2.179, 3.076, -1.09], [-13.075, 0.0, 1.09], [-15.254, 1.532, 1.09], [-8.716, 0.0, 1.09], [-10.896, 1.532, 1.09], [-4.358, 0.0, 1.09], [-6.537, 1.532, 1.09], [0.0, 0.0, 1.09], [-2.179, 1.532, 1.09], [-13.075, 4.62, 3.269], [-15.254, 3.076, 3.269], [-8.716, 4.62, 3.269], [-10.896, 3.076, 3.269], [-4.358, 4.62, 3.269], [-6.537, 3.076, 3.269], [0.0, 4.62, 3.269], [-2.179, 3.076, 3.269], [-13.075, 0.0, 5.448], [-15.254, 1.532, 5.448], [-8.716, 0.0, 5.448], [-10.896, 1.532, 5.448], [-4.358, 0.0, 5.448], [-6.537, 1.532, 5.448], [0.0, 0.0, 5.448], [-2.179, 1.532, 5.448], [-4.503, 4.681, 7.584], [-15.195, 3.127, 7.589], [-8.725, 4.698, 7.664], [-10.868, 3.068, 7.618], [-2.277, 3.013, 7.693], [-6.643, 2.973, 7.78], [-0.078, 4.676, 7.703], [-12.993, 4.711, 7.774], [-6.692, 0.108, 9.48], [-15.054, 1.179, 9.45], [-2.017, 1.506, 9.755], [-4.493, 3.187, 10.103], [-10.271, 1.782, 9.958], [-17.499, 0.122, 10.331], [-16.871, 3.449, 10.364], [-7.36, 3.342, 10.528], [-13.037, 3.218, 10.441], [-9.869, 4.884, 10.72], [-4.085, 0.133, 11.104], [-2.055, 3.484, 11.663], [-12.159, 0.5, 11.501], [-6.23, 1.659, 12.003], [-15.125, 0.784, 12.537], [-15.043, 3.888, 12.747], [-6.234, 4.734, 13.09], [-9.199, 1.652, 12.855], [-3.369, 1.602, 13.726], [-12.182, 4.774, 13.588], [-0.409, 4.617, 13.845], [-9.19, 4.599, 13.771], [-12.375, 1.639, 13.863], [-0.153, 1.416, 14.588], [-6.384, 1.769, 14.436], [-3.44, 4.708, 14.698], [-14.889, 3.052, 15.896], [-9.48, 0.114, 16.317], [-11.384, 3.067, 16.353], [-7.973, 3.163, 16.382], [-5.833, 6.06, 16.566], [-2.384, 0.169, 17.026], [-4.596, 2.975, 16.901], [-16.484, 6.066, 17.074], [-13.108, 0.01, 16.516], [-1.059, 3.241, 16.857], [-16.688, 2.231, 19.584], [-14.657, 5.059, 19.728], [-2.689, 2.216, 19.638], [-0.854, 5.182, 19.786], [-6.397, 1.784, 19.545], [-4.434, 5.227, 19.66], [-9.728, 2.097, 19.09], [-7.773, 4.911, 19.178], [-13.319, 2.01, 19.064], [-11.284, 5.18, 19.183]]}}, {"contact_face": "(10-11)", "contact_strains_percent": [-2.7, -3.0], "area_angstrom2": 107.2, "formula": "Al24Er44Ga29Sb55", "electron_barrier_eV": 0.25, "hole_barrier_eV": 0.6, "interface_energy_J_per_m2": -1.94, "rough_electron_barriers_at_the_semiconductors_upper_and_lower_faces_from_the_field_in_its_middle_eV": [0.43, 0.07], "depth_of_the_deepest_atom_whose_bonding_differs_from_the_bulks_angstrom": 4.5, "k_mesh": [4, 4, 1], "largest_force_eV_per_angstrom": 0.071, "relaxation_settled": true, "thickest_mixed_layer_angstrom": 6.5, "contact_atoms": 44, "contact_atoms_over_3.6_angstrom_from_the_semiconductors": 3, "structure_from_the_learned_potential": {"lattice_angstrom": [[8.716, 6.152, 0.0], [-8.716, 6.152, 0.0], [1.156, 3.513, 41.19]], "species": ["Er", "Ga", "Sb", "Er", "Er", "Er", "Er", "Er", "Er", "Sb", "Ga", "Ga", "Sb", "Er", "Sb", "Sb", "Er", "Ga", "Er", "Ga", "Er", "Er", "Al", "Al", "Al", "Er", "Er", "Sb", "Er", "Sb", "Sb", "Al", "Sb", "Sb", "Sb", "Sb", "Ga", "Ga", "Ga", "Sb", "Ga", "Sb", "Al", "Sb", "Al", "Sb", "Al", "Sb", "Al", "Ga", "Sb", "Ga", "Sb", "Ga", "Sb", "Ga", "Sb", "Sb", "Al", "Sb", "Al", "Sb", "Al", "Sb", "Al", "Ga", "Sb", "Ga", "Sb", "Ga", "Sb", "Ga", "Sb", "Sb", "Al", "Sb", "Al", "Sb", "Al", "Sb", "Al", "Ga", "Sb", "Ga", "Sb", "Ga", "Sb", "Ga", "Sb", "Sb", "Sb", "Al", "Al", "Sb", "Al", "Al", "Sb", "Ga", "Ga", "Sb", "Sb", "Ga", "Sb", "Sb", "Ga", "Er", "Sb", "Al", "Er", "Sb", "Er", "Sb", "Sb", "Al", "Ga", "Sb", "Sb", "Sb", "Er", "Er", "Al", "Er", "Er", "Er", "Er", "Sb", "Sb", "Al", "Sb", "Ga", "Ga", "Ga", "Er", "Er", "Er", "Er", "Er", "Er", "Er", "Er", "Er", "Er", "Er", "Er", "Er", "Er", "Er", "Er", "Er", "Er", "Er", "Er"], "cartesian_positions_angstrom": [[-3.527, 3.421, -16.445], [6.155, 6.764, -16.842], [0.959, 6.006, -16.515], [-0.097, 2.878, -16.22], [-1.727, 10.142, -16.206], [-1.781, 6.723, -15.573], [3.77, 5.0, -16.046], [-5.994, 6.359, -15.318], [1.986, 8.602, -15.085], [0.031, 10.94, -14.02], [-4.563, 4.199, -13.774], [-2.076, 4.3, -14.104], [-3.953, 8.616, -14.595], [6.466, 7.444, -13.834], [0.852, 2.0, -13.401], [3.648, 6.155, -13.218], [0.538, 5.251, -13.256], [-0.369, 8.144, -13.153], [-2.973, 6.59, -12.231], [2.028, 8.047, -12.064], [-2.431, 10.323, -12.164], [-6.675, 4.857, -11.784], [-2.266, 3.534, -11.65], [2.241, 5.655, -10.809], [-5.524, 7.288, -10.331], [0.078, 1.719, -10.311], [4.373, 7.86, -10.248], [-0.274, 4.87, -10.111], [-0.036, 8.017, -10.013], [-4.198, 4.756, -9.921], [-0.326, 11.016, -9.906], [-3.219, 8.477, -9.88], [4.425, 4.787, -9.658], [-2.151, 1.765, -7.769], [2.238, 7.834, -7.742], [2.119, 1.566, -7.741], [-4.348, 6.114, -7.622], [0.112, 6.118, -7.602], [8.604, 6.164, -7.563], [-2.149, 7.659, -7.55], [4.453, 6.269, -7.461], [-4.358, 4.62, -5.448], [2.179, 9.228, -5.448], [0.0, 10.772, -5.448], [-2.179, 9.228, -5.448], [0.0, 4.62, -5.448], [-2.179, 3.076, -5.448], [4.358, 4.62, -5.448], [2.179, 3.076, -5.448], [-4.358, 6.152, -3.269], [2.179, 7.684, -3.269], [8.716, 6.152, -3.269], [-2.179, 7.684, -3.269], [0.0, 6.152, -3.269], [6.537, 7.684, -3.269], [4.358, 6.152, -3.269], [-6.537, 7.684, -3.269], [-4.358, 4.62, -1.09], [2.179, 9.228, -1.09], [0.0, 10.772, -1.09], [-2.179, 9.228, -1.09], [0.0, 4.62, -1.09], [-2.179, 3.076, -1.09], [4.358, 4.62, -1.09], [2.179, 3.076, -1.09], [-4.358, 6.152, 1.09], [2.179, 7.684, 1.09], [8.716, 6.152, 1.09], [-2.179, 7.684, 1.09], [0.0, 6.152, 1.09], [6.537, 7.684, 1.09], [4.358, 6.152, 1.09], [-6.537, 7.684, 1.09], [-4.358, 4.62, 3.269], [2.179, 9.228, 3.269], [0.0, 10.772, 3.269], [-2.179, 9.228, 3.269], [0.0, 4.62, 3.269], [-2.179, 3.076, 3.269], [4.358, 4.62, 3.269], [2.179, 3.076, 3.269], [-4.358, 6.152, 5.448], [2.179, 7.684, 5.448], [8.716, 6.152, 5.448], [-2.179, 7.684, 5.448], [0.0, 6.152, 5.448], [6.537, 7.684, 5.448], [4.358, 6.152, 5.448], [-6.537, 7.684, 5.448], [-0.042, 4.528, 7.561], [4.377, 4.548, 7.548], [-2.117, 9.23, 7.618], [2.114, 9.216, 7.647], [-4.378, 4.554, 7.607], [2.176, 3.078, 7.602], [-2.216, 2.965, 7.713], [0.003, 10.833, 7.678], [4.432, 6.168, 9.584], [-0.004, 6.002, 9.715], [2.165, 7.677, 9.821], [-2.11, 7.731, 9.81], [-4.284, 6.069, 9.753], [2.208, 1.602, 9.798], [-2.167, 1.619, 10.02], [0.004, 0.025, 9.928], [0.031, 7.82, 12.171], [-0.485, 4.6, 12.001], [1.813, 3.212, 11.958], [4.264, 8.025, 12.138], [4.186, 4.818, 11.942], [-4.07, 7.89, 12.247], [-4.511, 4.868, 12.138], [0.494, 10.907, 12.107], [-2.014, 10.41, 12.789], [-2.006, 8.349, 14.187], [2.182, 6.955, 14.237], [2.162, 1.508, 14.074], [-2.292, 2.21, 14.387], [-2.619, 5.391, 14.462], [0.722, 4.062, 14.905], [0.241, 8.429, 15.507], [4.852, 5.397, 15.091], [8.48, 5.84, 14.926], [3.518, 8.978, 16.217], [-2.573, 8.429, 16.9], [3.116, 3.351, 16.78], [-0.639, 5.883, 16.998], [-2.221, 1.495, 16.917], [-4.416, 5.783, 17.093], [0.611, 10.168, 17.343], [2.846, 6.086, 17.309], [6.834, 5.145, 17.389], [1.078, 4.174, 19.052], [-2.41, 3.932, 18.725], [4.789, 4.122, 19.432], [-5.906, 4.336, 19.437], [-2.443, 7.054, 19.966], [-5.709, 7.557, 19.399], [0.984, 7.604, 19.051], [4.608, 7.296, 19.235], [-0.402, 0.914, 19.294], [-0.809, 10.176, 19.933], [-0.451, 5.497, 21.939], [-4.118, 5.097, 22.505], [2.928, 5.343, 21.875], [6.138, 5.386, 22.966], [-7.624, 5.523, 22.445], [-0.488, 8.636, 22.613], [-4.159, 8.536, 22.445], [2.928, 8.418, 22.024], [-2.181, 2.44, 21.934], [1.215, 2.722, 22.372]]}, "structure_relaxed_in_r2scan": {"lattice_angstrom": [[8.716, 6.152, 0.0], [-8.716, 6.152, 0.0], [1.175, 3.578, 40.774]], "species": ["Er", "Ga", "Sb", "Er", "Er", "Er", "Er", "Er", "Er", "Sb", "Ga", "Ga", "Sb", "Er", "Sb", "Sb", "Er", "Ga", "Er", "Ga", "Er", "Er", "Al", "Al", "Al", "Er", "Er", "Sb", "Er", "Sb", "Sb", "Al", "Sb", "Sb", "Sb", "Sb", "Ga", "Ga", "Ga", "Sb", "Ga", "Sb", "Al", "Sb", "Al", "Sb", "Al", "Sb", "Al", "Ga", "Sb", "Ga", "Sb", "Ga", "Sb", "Ga", "Sb", "Sb", "Al", "Sb", "Al", "Sb", "Al", "Sb", "Al", "Ga", "Sb", "Ga", "Sb", "Ga", "Sb", "Ga", "Sb", "Sb", "Al", "Sb", "Al", "Sb", "Al", "Sb", "Al", "Ga", "Sb", "Ga", "Sb", "Ga", "Sb", "Ga", "Sb", "Sb", "Sb", "Al", "Al", "Sb", "Al", "Al", "Sb", "Ga", "Ga", "Sb", "Sb", "Ga", "Sb", "Sb", "Ga", "Er", "Sb", "Al", "Er", "Sb", "Er", "Sb", "Sb", "Al", "Ga", "Sb", "Sb", "Sb", "Er", "Er", "Al", "Er", "Er", "Er", "Er", "Sb", "Sb", "Al", "Sb", "Ga", "Ga", "Ga", "Er", "Er", "Er", "Er", "Er", "Er", "Er", "Er", "Er", "Er", "Er", "Er", "Er", "Er", "Er", "Er", "Er", "Er", "Er", "Er"], "cartesian_positions_angstrom": [[-3.448, 3.287, -16.314], [6.157, 6.621, -16.58], [0.982, 6.106, -16.293], [-0.085, 3.047, -16.045], [-1.722, 9.921, -16.231], [-1.879, 6.526, -15.488], [3.758, 4.859, -15.915], [-6.103, 6.514, -15.317], [2.064, 8.748, -15.015], [-0.046, 10.891, -14.057], [-4.539, 4.504, -13.861], [-2.017, 4.176, -13.961], [-3.863, 8.566, -14.439], [6.686, 7.346, -13.722], [0.955, 2.056, -13.241], [3.738, 6.303, -13.216], [0.575, 5.374, -13.231], [-0.396, 8.167, -13.112], [-2.895, 6.563, -12.176], [2.021, 8.111, -12.077], [-2.482, 10.329, -12.162], [-6.736, 5.034, -11.89], [-2.245, 3.524, -11.54], [2.236, 5.727, -10.831], [-5.526, 7.293, -10.314], [0.094, 1.726, -10.227], [4.34, 7.853, -10.216], [-0.268, 4.904, -10.116], [-0.064, 8.041, -10.041], [-4.284, 4.709, -9.995], [-0.328, 11.028, -9.942], [-3.236, 8.507, -9.901], [4.423, 4.823, -9.676], [-2.164, 1.772, -7.773], [2.226, 7.852, -7.772], [2.101, 1.554, -7.739], [-4.356, 6.072, -7.665], [0.097, 6.142, -7.6], [8.58, 6.146, -7.584], [-2.179, 7.654, -7.566], [4.441, 6.285, -7.457], [-4.358, 4.62, -5.448], [2.179, 9.228, -5.448], [0.0, 10.772, -5.448], [-2.179, 9.228, -5.448], [0.0, 4.62, -5.448], [-2.179, 3.076, -5.448], [4.358, 4.62, -5.448], [2.179, 3.076, -5.448], [-4.358, 6.152, -3.269], [2.179, 7.684, -3.269], [8.716, 6.152, -3.269], [-2.179, 7.684, -3.269], [0.0, 6.152, -3.269], [6.537, 7.684, -3.269], [4.358, 6.152, -3.269], [-6.537, 7.684, -3.269], [-4.358, 4.62, -1.09], [2.179, 9.228, -1.09], [0.0, 10.772, -1.09], [-2.179, 9.228, -1.09], [0.0, 4.62, -1.09], [-2.179, 3.076, -1.09], [4.358, 4.62, -1.09], [2.179, 3.076, -1.09], [-4.358, 6.152, 1.09], [2.179, 7.684, 1.09], [8.716, 6.152, 1.09], [-2.179, 7.684, 1.09], [0.0, 6.152, 1.09], [6.537, 7.684, 1.09], [4.358, 6.152, 1.09], [-6.537, 7.684, 1.09], [-4.358, 4.62, 3.269], [2.179, 9.228, 3.269], [0.0, 10.772, 3.269], [-2.179, 9.228, 3.269], [0.0, 4.62, 3.269], [-2.179, 3.076, 3.269], [4.358, 4.62, 3.269], [2.179, 3.076, 3.269], [-4.358, 6.152, 5.448], [2.179, 7.684, 5.448], [8.716, 6.152, 5.448], [-2.179, 7.684, 5.448], [0.0, 6.152, 5.448], [6.537, 7.684, 5.448], [4.358, 6.152, 5.448], [-6.537, 7.684, 5.448], [-0.028, 4.552, 7.584], [4.378, 4.56, 7.559], [-2.122, 9.223, 7.638], [2.131, 9.223, 7.659], [-4.374, 4.581, 7.615], [2.182, 3.07, 7.627], [-2.21, 2.98, 7.728], [0.004, 10.842, 7.69], [4.429, 6.154, 9.626], [-0.013, 6.041, 9.736], [2.194, 7.703, 9.856], [-2.137, 7.731, 9.831], [-4.31, 6.098, 9.768], [2.186, 1.606, 9.845], [-2.188, 1.633, 10.05], [-0.023, 0.027, 9.962], [0.043, 7.82, 12.182], [-0.445, 4.623, 12.012], [1.868, 3.264, 11.983], [4.257, 8.026, 12.18], [4.238, 4.807, 11.997], [-4.075, 7.87, 12.297], [-4.366, 4.844, 12.126], [0.408, 10.842, 12.114], [-2.039, 10.367, 12.996], [-1.987, 8.179, 14.135], [2.185, 6.945, 14.274], [2.098, 1.504, 14.032], [-2.312, 2.279, 14.41], [-2.559, 5.377, 14.464], [0.692, 4.009, 14.899], [0.225, 8.403, 15.485], [4.863, 5.489, 15.135], [8.443, 5.936, 14.901], [3.537, 8.965, 16.26], [-2.581, 8.435, 16.812], [3.11, 3.398, 16.719], [-0.628, 5.875, 17.018], [-2.255, 1.477, 16.918], [-4.37, 5.766, 17.062], [0.651, 10.207, 17.243], [2.831, 6.126, 17.297], [6.842, 5.155, 17.342], [1.108, 4.206, 19.008], [-2.417, 3.874, 18.704], [4.771, 4.096, 19.29], [-5.87, 4.301, 19.368], [-2.473, 7.045, 19.828], [-5.724, 7.543, 19.206], [0.996, 7.656, 19.008], [4.6, 7.274, 19.181], [-0.458, 0.98, 19.334], [-0.822, 10.176, 19.764], [-0.501, 5.483, 21.836], [-4.125, 5.11, 22.308], [2.913, 5.393, 21.784], [6.137, 5.362, 22.694], [-7.569, 5.522, 22.164], [-0.492, 8.644, 22.361], [-4.192, 8.509, 22.26], [2.975, 8.497, 21.89], [-2.21, 2.471, 21.808], [1.22, 2.762, 22.154]]}}, {"contact_face": "(10-10)", "contact_strains_percent": [5.2, -3.6], "area_angstrom2": 80.4, "formula": "Al18Er37Ga22Sb40", "electron_barrier_eV": 0.28, "hole_barrier_eV": 0.57, "interface_energy_J_per_m2": -1.68, "rough_electron_barriers_at_the_semiconductors_upper_and_lower_faces_from_the_field_in_its_middle_eV": [0.15, 0.4], "depth_of_the_deepest_atom_whose_bonding_differs_from_the_bulks_angstrom": 4.6, "k_mesh": [4, 4, 1], "largest_force_eV_per_angstrom": 0.103, "relaxation_settled": true, "thickest_mixed_layer_angstrom": 6.6, "contact_atoms": 37, "contact_atoms_over_3.6_angstrom_from_the_semiconductors": 6, "structure_from_the_learned_potential": {"lattice_angstrom": [[4.358, 6.152, 0.0], [-8.716, 6.152, 0.0], [1.849, -0.717, 42.119]], "species": ["Er", "Er", "Er", "Er", "Sb", "Er", "Er", "Er", "Ga", "Er", "Sb", "Ga", "Er", "Sb", "Er", "Ga", "Er", "Al", "Er", "Sb", "Al", "Sb", "Er", "Al", "Sb", "Sb", "Sb", "Sb", "Ga", "Sb", "Ga", "Ga", "Sb", "Al", "Sb", "Al", "Sb", "Al", "Ga", "Sb", "Ga", "Sb", "Ga", "Sb", "Sb", "Al", "Sb", "Al", "Sb", "Al", "Ga", "Sb", "Ga", "Sb", "Ga", "Sb", "Sb", "Al", "Sb", "Al", "Sb", "Al", "Ga", "Sb", "Ga", "Sb", "Ga", "Sb", "Sb", "Sb", "Sb", "Al", "Al", "Al", "Sb", "Ga", "Ga", "Ga", "Sb", "Sb", "Al", "Al", "Sb", "Al", "Sb", "Er", "Er", "Sb", "Sb", "Er", "Sb", "Er", "Sb", "Er", "Er", "Er", "Er", "Ga", "Ga", "Er", "Ga", "Er", "Ga", "Er", "Er", "Er", "Er", "Er", "Er", "Er", "Er", "Er", "Er", "Er", "Er", "Er", "Er"], "cartesian_positions_angstrom": [[-0.135, 8.93, -16.896], [-2.288, 5.964, -16.907], [-4.819, 11.928, -15.834], [-6.609, 8.641, -16.47], [0.803, 5.416, -16.246], [-1.222, 3.041, -15.464], [-3.161, 8.747, -15.215], [-5.396, 5.547, -14.574], [-7.723, 7.5, -14.001], [0.013, 7.599, -14.124], [-2.303, 5.467, -13.816], [-5.499, 8.482, -13.347], [1.0, 4.465, -13.078], [2.85, 7.162, -12.885], [-4.075, 10.846, -12.428], [-1.45, 9.631, -12.567], [-3.28, 7.356, -11.608], [-6.158, 6.378, -11.554], [-2.621, 3.51, -11.416], [-0.292, 7.402, -11.124], [-6.143, 8.986, -10.718], [0.203, 4.41, -10.084], [0.012, 1.329, -10.061], [-1.888, 9.57, -9.88], [-4.32, 5.194, -9.673], [-4.351, 10.593, -9.403], [-2.232, 1.69, -7.843], [-6.577, 7.874, -7.735], [0.098, 6.076, -7.721], [-2.054, 7.77, -7.71], [-4.366, 6.433, -7.4], [-0.061, 0.155, -7.355], [-4.358, 4.62, -5.448], [-2.179, 9.228, -5.448], [-4.358, 10.772, -5.448], [2.179, 3.076, -5.448], [0.0, 4.62, -5.448], [-2.179, 3.076, -5.448], [-4.358, 6.152, -3.269], [-2.179, 7.684, -3.269], [4.358, 6.152, -3.269], [-6.537, 7.684, -3.269], [0.0, 6.152, -3.269], [2.179, 7.684, -3.269], [-4.358, 4.62, -1.09], [-2.179, 9.228, -1.09], [-4.358, 10.772, -1.09], [2.179, 3.076, -1.09], [0.0, 4.62, -1.09], [-2.179, 3.076, -1.09], [-4.358, 6.152, 1.09], [-2.179, 7.684, 1.09], [4.358, 6.152, 1.09], [-6.537, 7.684, 1.09], [0.0, 6.152, 1.09], [2.179, 7.684, 1.09], [-4.358, 4.62, 3.269], [-2.179, 9.228, 3.269], [-4.358, 10.772, 3.269], [2.179, 3.076, 3.269], [0.0, 4.62, 3.269], [-2.179, 3.076, 3.269], [-4.358, 6.152, 5.448], [-2.179, 7.684, 5.448], [4.358, 6.152, 5.448], [-6.537, 7.684, 5.448], [0.0, 6.152, 5.448], [2.179, 7.684, 5.448], [0.019, 4.581, 7.633], [-4.367, 4.558, 7.585], [-4.356, 10.786, 7.622], [-2.196, 9.206, 7.602], [-6.527, 9.232, 7.625], [-2.158, 3.042, 7.674], [-2.124, 7.436, 9.608], [-4.515, 6.207, 9.622], [-0.012, 0.058, 9.731], [0.112, 5.921, 9.934], [2.103, 7.721, 9.956], [-6.583, 7.892, 9.944], [-4.157, 10.686, 11.564], [-2.096, 9.158, 11.535], [0.074, 4.53, 12.197], [-2.231, 3.331, 12.1], [-4.444, 4.735, 11.899], [0.062, 1.274, 12.471], [-4.826, 7.934, 12.479], [-5.192, 10.835, 13.995], [-2.131, 7.702, 13.829], [-2.212, 10.693, 14.13], [-2.066, 2.455, 14.732], [0.797, 3.833, 15.088], [-6.454, 7.351, 14.978], [-3.472, 5.29, 14.872], [-0.248, 7.358, 16.09], [-3.812, 8.938, 16.379], [3.757, 6.456, 16.517], [-0.876, 9.798, 17.457], [0.441, 2.66, 18.058], [-2.081, 4.305, 17.473], [1.122, 5.234, 17.599], [-5.83, 6.573, 17.883], [-3.029, 10.533, 18.937], [-2.368, 7.598, 19.374], [2.913, 3.646, 19.537], [-4.453, 4.36, 20.384], [0.259, 0.846, 20.286], [1.509, 7.723, 19.177], [-0.282, 4.812, 20.138], [0.561, 7.16, 22.297], [-3.404, 9.922, 22.091], [-1.725, 3.405, 22.444], [-5.763, 6.887, 22.264], [-2.59, 6.743, 23.122], [1.722, 3.673, 23.058], [-0.52, 10.175, 24.0], [4.063, 6.612, 23.661]]}, "structure_relaxed_in_r2scan": {"lattice_angstrom": [[4.358, 6.152, 0.0], [-8.716, 6.152, 0.0], [1.936, -0.704, 41.401]], "species": ["Er", "Er", "Er", "Er", "Sb", "Er", "Er", "Er", "Ga", "Er", "Sb", "Ga", "Er", "Sb", "Er", "Ga", "Er", "Al", "Er", "Sb", "Al", "Sb", "Er", "Al", "Sb", "Sb", "Sb", "Sb", "Ga", "Sb", "Ga", "Ga", "Sb", "Al", "Sb", "Al", "Sb", "Al", "Ga", "Sb", "Ga", "Sb", "Ga", "Sb", "Sb", "Al", "Sb", "Al", "Sb", "Al", "Ga", "Sb", "Ga", "Sb", "Ga", "Sb", "Sb", "Al", "Sb", "Al", "Sb", "Al", "Ga", "Sb", "Ga", "Sb", "Ga", "Sb", "Sb", "Sb", "Sb", "Al", "Al", "Al", "Sb", "Ga", "Ga", "Ga", "Sb", "Sb", "Al", "Al", "Sb", "Al", "Sb", "Er", "Er", "Sb", "Sb", "Er", "Sb", "Er", "Sb", "Er", "Er", "Er", "Er", "Ga", "Ga", "Er", "Ga", "Er", "Ga", "Er", "Er", "Er", "Er", "Er", "Er", "Er", "Er", "Er", "Er", "Er", "Er", "Er", "Er"], "cartesian_positions_angstrom": [[-0.021, 9.419, -16.469], [-2.174, 6.058, -16.717], [-4.732, 11.955, -15.774], [-6.548, 8.581, -16.206], [0.888, 5.146, -16.08], [-1.174, 2.936, -15.282], [-3.118, 8.817, -15.137], [-5.566, 5.698, -14.535], [-7.773, 7.571, -13.76], [0.006, 7.348, -14.166], [-2.464, 5.194, -13.782], [-5.419, 8.48, -13.266], [1.001, 4.386, -12.879], [2.777, 7.041, -12.81], [-4.021, 10.813, -12.378], [-1.511, 9.464, -12.726], [-3.231, 7.241, -11.694], [-6.184, 6.531, -11.565], [-2.596, 3.36, -11.242], [-0.279, 7.297, -11.209], [-6.158, 8.982, -10.478], [0.189, 4.326, -9.953], [0.035, 1.258, -10.1], [-1.884, 9.424, -9.939], [-4.386, 5.18, -9.765], [-4.277, 10.574, -9.379], [-2.251, 1.723, -7.886], [-6.569, 7.844, -7.713], [0.09, 6.086, -7.71], [-2.064, 7.756, -7.699], [-4.361, 6.381, -7.448], [-0.091, 0.149, -7.393], [-4.358, 4.62, -5.448], [-2.179, 9.228, -5.448], [-4.358, 10.772, -5.448], [2.179, 3.076, -5.448], [0.0, 4.62, -5.448], [-2.179, 3.076, -5.448], [-4.358, 6.152, -3.269], [-2.179, 7.684, -3.269], [4.358, 6.152, -3.269], [-6.537, 7.684, -3.269], [0.0, 6.152, -3.269], [2.179, 7.684, -3.269], [-4.358, 4.62, -1.09], [-2.179, 9.228, -1.09], [-4.358, 10.772, -1.09], [2.179, 3.076, -1.09], [0.0, 4.62, -1.09], [-2.179, 3.076, -1.09], [-4.358, 6.152, 1.09], [-2.179, 7.684, 1.09], [4.358, 6.152, 1.09], [-6.537, 7.684, 1.09], [0.0, 6.152, 1.09], [2.179, 7.684, 1.09], [-4.358, 4.62, 3.269], [-2.179, 9.228, 3.269], [-4.358, 10.772, 3.269], [2.179, 3.076, 3.269], [0.0, 4.62, 3.269], [-2.179, 3.076, 3.269], [-4.358, 6.152, 5.448], [-2.179, 7.684, 5.448], [4.358, 6.152, 5.448], [-6.537, 7.684, 5.448], [0.0, 6.152, 5.448], [2.179, 7.684, 5.448], [0.02, 4.592, 7.619], [-4.365, 4.584, 7.611], [-4.357, 10.797, 7.629], [-2.192, 9.203, 7.631], [-6.522, 9.222, 7.658], [-2.163, 3.045, 7.693], [-2.12, 7.474, 9.682], [-4.509, 6.205, 9.696], [0.012, 0.059, 9.759], [0.117, 5.942, 9.904], [2.124, 7.725, 9.968], [-6.581, 7.898, 9.989], [-4.169, 10.682, 11.583], [-2.076, 9.188, 11.637], [0.106, 4.494, 12.107], [-2.236, 3.358, 12.111], [-4.447, 4.796, 12.018], [0.079, 1.29, 12.472], [-4.808, 7.986, 12.507], [-5.219, 10.908, 14.002], [-2.196, 7.748, 13.933], [-2.263, 10.754, 14.204], [-2.141, 2.478, 14.712], [0.745, 3.909, 14.991], [-6.456, 7.424, 14.977], [-3.523, 5.358, 15.036], [-0.279, 7.33, 16.125], [-3.88, 9.1, 16.444], [3.759, 6.574, 16.444], [-0.937, 9.911, 17.273], [0.626, 2.701, 17.927], [-1.827, 4.207, 17.432], [1.32, 5.212, 17.46], [-5.793, 6.66, 17.852], [-2.922, 10.624, 19.036], [-2.321, 7.576, 19.232], [3.009, 3.652, 19.416], [-4.352, 4.438, 20.134], [0.181, 0.915, 20.101], [1.453, 7.717, 19.054], [-0.1, 4.872, 20.019], [0.603, 7.227, 22.078], [-3.528, 9.806, 22.038], [-1.743, 3.429, 22.041], [-5.974, 6.602, 22.196], [-2.672, 6.524, 22.781], [1.573, 3.361, 22.743], [-0.499, 10.034, 23.536], [3.824, 6.645, 23.352]]}}], "notes_on_the_results": {"notes": ["at electron barriers under 0.15 eV the Fermi level is inside r²SCAN's own conduction band, whose electrons may hold the barrier up", "in all of its cells the two crystals have mixed, so the interface isn't abrupt: the barrier there is that of the mixed layer found, and not of the contact's own crystal and face, and the interface energy includes the heat of that reaction, as far as this thin cell and short search let it go", "the learned potential has this contact's own cell up to 4% from r²SCAN's, so its choice of cells, and the strain energy that the interface energy rests on, are less sure"]}, "run_times": ["structure search with the learned potential PET-MAD, 3 runs (117 to 152 atoms): 580 to 711 s each on 16 vCPUs (AMD EPYC).", "r²SCAN relaxation in our DFT code, 3 runs (117 to 152 atoms): 301 to 556 s each on 16 vCPUs (AMD EPYC).", "r²SCAN single point in our DFT code (148 atoms): 561 s on 60 vCPUs (Intel Xeon).", "r²SCAN single point in our DFT code (152 atoms): 438 s on 60 vCPUs (Intel Xeon).", "r²SCAN single point in our DFT code (117 atoms): 283 s on 16 vCPUs (AMD EPYC)."]}